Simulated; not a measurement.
{"series": "Hf0.5Zr0.5O2 with 2n Al on cation sites, n Si on cation sites and n anion vacancies, in a cell of 32 formula units, stress-free", "what_changes": "the number n", "about": "These values are gathered from the members' own records, and the series may have further members that aren't given here. A pair of members is compared in the methods that have both. The methods disagree on it if two put it in opposite orders, each by more than any stated margin, and it's otherwise too close to tell if one is within that margin. Signs are counted likewise. A percentage is null where the mean size is within the margin. Agreement between methods doesn't show that they're right.", "quantities": [{"quantity": "the monoclinic (P2₁/c) phase's energy over the polar phase's, in meV per formula unit", "methods_and_checks": ["DFT, from structures that the learned potential PET-MAD proposed. Each semilocal functional has its own relaxations, and any other method is a single point on those of r²SCAN+rVV10. The nearest checks against measurements follow, for r²SCAN+rVV10. The tetragonal phase's energy over the monoclinic's at 0 K, against the heats of that change in hot HfO2 and ZrO2: 28% too high on 2 values (mark 30%); the change is 98% off. This missed our marks. Whether the dopants with which one lab found a high remanent polarisation (Y, La, Sr, Ba, Nd, Sm and Er) favour polar over monoclinic HfO2, at 6.25%, more than those with a low one (Al, Ga, In, Mg, Co and Ni): 42 of 42 pairs go the right way. This met our marks. The order within either group wasn't tested. Which way HfO2's phases move with more Y, Sr, Ba, Mg or Ce, against experiment: 5 of 6 go the right way. This met our marks. The wrong one is Mg's."], "members": [{"member": "n = 0 (Hf16Zr16O64)", "r²SCAN+rVV10": -38.9, "r²SCAN": -55.7, "PBEsol": -56.4, "LDA": -44.2, "HSE06": -65.6}, {"member": "n = 1 (Zr15Hf14Al2SiO63)", "note": "Its own record lists a doubt. The cell that is listed as the polar phase is strongly distorted, and lies 25% of the way to the tetragonal phase.", "r²SCAN": -43.4, "PBEsol": -39.4, "LDA": -23.3, "HSE06": -56.5}, {"member": "n = 2 (Hf13Zr13Al4Si2O62)", "note": "Its own record lists a doubt. The cell that is listed as the polar phase is strongly distorted, and lies 26% of the way to the monoclinic phase.", "r²SCAN": -96.9, "PBEsol": -84.9, "LDA": -71.3, "HSE06": -112.9}]}, {"quantity": "the tetragonal (P4₂/nmc) phase's energy over the polar phase's, in meV per formula unit", "methods_and_checks": ["DFT, from structures that the learned potential PET-MAD proposed. Each semilocal functional has its own relaxations, and any other method is a single point on those of r²SCAN+rVV10. The nearest checks against measurements follow, for r²SCAN+rVV10. The tetragonal phase's energy over the monoclinic's at 0 K, against the heats of that change in hot HfO2 and ZrO2: 28% too high on 2 values (mark 30%); the change is 98% off. This missed our marks. Whether the dopants with which one lab found a high remanent polarisation (Y, La, Sr, Ba, Nd, Sm and Er) favour polar over monoclinic HfO2, at 6.25%, more than those with a low one (Al, Ga, In, Mg, Co and Ni): 42 of 42 pairs go the right way. This met our marks. The order within either group wasn't tested. Which way HfO2's phases move with more Y, Sr, Ba, Mg or Ce, against experiment: 5 of 6 go the right way. This met our marks. The wrong one is Mg's."], "members": [{"member": "n = 0 (Hf16Zr16O64)", "r²SCAN+rVV10": 53.9, "r²SCAN": 56.4, "PBEsol": 50.5, "LDA": 39.2, "HSE06": 54.2}, {"member": "n = 1 (Zr15Hf14Al2SiO63)", "note": "Its own record lists a doubt. The cell that is listed as the polar phase is strongly distorted, and lies 25% of the way to the tetragonal phase. The cell that is listed as tetragonal is so only on average. It has distorted with the cell's own period, and only 39% of the Hf and Zr that could have eight bonds keep them. An undistorted tetragonal phase would lie higher.", "r²SCAN": -39.2, "PBEsol": -31.2, "LDA": -33.4, "HSE06": -40.9}, {"member": "n = 2 (Hf13Zr13Al4Si2O62)", "note": "Its own record lists a doubt. The cell that is listed as the polar phase is strongly distorted, and lies 26% of the way to the monoclinic phase. The cell that is listed as tetragonal is so only on average. It has distorted with the cell's own period, and only 56% of the Hf and Zr that could have eight bonds keep them. An undistorted tetragonal phase would lie higher.", "r²SCAN": -107.1, "PBEsol": -94.4, "LDA": -98.3, "HSE06": -112.3}]}, {"quantity": "the polar phase's gap, in eV", "methods_and_checks": ["DFT, from structures that the learned potential PET-MAD proposed. Each semilocal functional has its own relaxations, and any other method is a single point on those of r²SCAN+rVV10. The gap counts a defect's level. The nearest checks against measurements follow. The HSE06 gap, against a film of Hf0.5Zr0.5O2: 6% too high on 1 value (mark 10%). This met our marks."], "members": [{"member": "n = 0 (Hf16Zr16O64)", "r²SCAN+rVV10": 4.58, "r²SCAN": 4.58, "PBEsol": 4.03, "LDA": 4.05, "HSE06": 5.72}, {"member": "n = 1 (Zr15Hf14Al2SiO63)", "note": "Its own record lists a doubt. The cell that is listed as the polar phase is strongly distorted, and lies 25% of the way to the tetragonal phase.", "r²SCAN+rVV10": 4.07, "r²SCAN": 4.09, "PBEsol": 3.63, "LDA": 3.63, "HSE06": 5.2}, {"member": "n = 2 (Hf13Zr13Al4Si2O62)", "note": "Its own record lists a doubt. The cell that is listed as the polar phase is strongly distorted, and lies 26% of the way to the monoclinic phase.", "r²SCAN+rVV10": 3.68, "r²SCAN": 3.69, "PBEsol": 3.27, "LDA": 3.25, "HSE06": 4.78}], "agreement": {"margin": 0.03, "all methods": {"on_each_member's_sign": {"agree": 3, "disagree": 0}, "on_each_pair's_order": {"agree": 3, "disagree": 0}}, "r²SCAN against r²SCAN+rVV10": {"on_each_member's_sign": {"agree": 3, "disagree": 0}, "on_each_pair's_order": {"agree": 3, "disagree": 0}, "mean_difference": 0.01, "mean_absolute_difference_as_percent_of_the_mean_size": 0.2, "mean_absolute_difference_in_changes_between_members_as_percent_of_their_mean_size": 2.2}, "PBEsol against r²SCAN+rVV10": {"on_each_member's_sign": {"agree": 3, "disagree": 0}, "on_each_pair's_order": {"agree": 3, "disagree": 0}, "mean_difference": -0.467, "mean_absolute_difference_as_percent_of_the_mean_size": 11.4, "mean_absolute_difference_in_changes_between_members_as_percent_of_their_mean_size": 15.6}, "LDA against r²SCAN+rVV10": {"on_each_member's_sign": {"agree": 3, "disagree": 0}, "on_each_pair's_order": {"agree": 3, "disagree": 0}, "mean_difference": -0.467, "mean_absolute_difference_as_percent_of_the_mean_size": 11.4, "mean_absolute_difference_in_changes_between_members_as_percent_of_their_mean_size": 11.1}, "HSE06 against r²SCAN+rVV10": {"on_each_member's_sign": {"agree": 3, "disagree": 0}, "on_each_pair's_order": {"agree": 3, "disagree": 0}, "mean_difference": 1.12, "mean_absolute_difference_as_percent_of_the_mean_size": 27.3, "mean_absolute_difference_in_changes_between_members_as_percent_of_their_mean_size": 4.4}}}, {"quantity": "the barrier to uniform reversal across the cation planes, in meV per formula unit", "methods_and_checks": ["DFT, from structures that the learned potential PET-MAD proposed. Each semilocal functional has its own relaxations, and any other method is a single point on those of r²SCAN+rVV10. A barrier is its top over the starting state, so it leaves out the larger climb from any lower structure on the way. Barriers have no measured values. The nearest checks against measurements follow, for r²SCAN+rVV10. The steepest slope of a uniform reversal's energy against its polarisation, on the route where it's least, against the coercive fields along c of (111) HfO2 films with Ce, Y or Zr: 7.7 times as large on 5 values (mark 50%). This missed our marks. Films switch by nuclei and moving walls."], "members": [{"member": "n = 0 (Hf16Zr16O64)", "r²SCAN+rVV10": 148.2, "r²SCAN": 161.8, "PBEsol": 152.4, "LDA": 148.3, "HSE06": 181.5}, {"member": "n = 1 (Zr15Hf14Al2SiO63)", "note": "Its own record lists a doubt. The cell that is listed as the polar phase is strongly distorted, and lies 25% of the way to the tetragonal phase.", "r²SCAN": 165.2, "PBEsol": 151.8, "LDA": 151.4, "HSE06": 177.4}, {"member": "n = 2 (Hf13Zr13Al4Si2O62)", "note": "No value, as the reversed state relaxed to a structure nearer to the tetragonal phase."}]}, {"quantity": "the barrier on the lowest free path found, in meV per formula unit", "methods_and_checks": ["DFT, from structures that the learned potential PET-MAD proposed. Each semilocal functional has its own relaxations, and any other method is a single point on those of r²SCAN+rVV10. A barrier is its top over the starting state, so it leaves out the larger climb from any lower structure on the way. On a free path the rows of atoms needn't reverse in step, so its barrier depends on the cell's size. The main method is r²SCAN+rVV10. The other methods have only the saddle that is highest in the main one. Barriers have no measured values. The nearest checks against measurements follow, for r²SCAN+rVV10. The steepest slope of a uniform reversal's energy against its polarisation, on the route where it's least, against the coercive fields along c of (111) HfO2 films with Ce, Y or Zr: 7.7 times as large on 5 values (mark 50%). This missed our marks. Films switch by nuclei and moving walls."], "members": [{"member": "n = 0 (Hf16Zr16O64)", "r²SCAN+rVV10": 56.8, "r²SCAN": 61.4, "PBEsol": 56.3, "LDA": 55.9}, {"member": "n = 1 (Zr15Hf14Al2SiO63)", "note": "Not every route had a reversed state to search towards. Its own record lists a doubt. The cell that is listed as the polar phase is strongly distorted, and lies 25% of the way to the tetragonal phase.", "r²SCAN": 16.6, "PBEsol": 20.9, "LDA": 22.9, "HSE06": 16.5}, {"member": "n = 2 (Hf13Zr13Al4Si2O62)", "note": "No value, for a reason that its own record gives."}]}, {"quantity": "the polarisation that reverses across the cation planes, in μC/cm²", "methods_and_checks": ["DFT, from structures that the learned potential PET-MAD proposed. Each semilocal functional has its own relaxations, and any other method is a single point on those of r²SCAN+rVV10. The nearest checks against measurements follow, for r²SCAN+rVV10. The polarisation by the tetragonal route, against spontaneous ones inferred from Y-doped HfO2 films: 12% off on 3 values (mark 20%). This met our marks. That polarisation, against √3 times the remanent one of (111) HfO2 films with Ce, Y or Zr: 2.1 times as large on 5 values (mark 20%); the changes are 46% off; 2 of 2 go the right way. This missed our marks. A remanent value counts only the part of a film that is polar and switches."], "members": [{"member": "n = 0 (Hf16Zr16O64)", "r²SCAN+rVV10": 67.3, "r²SCAN": 68.5, "PBEsol": 67.0, "LDA": 66.7}, {"member": "n = 1 (Zr15Hf14Al2SiO63)", "note": "Its own record lists a doubt. The cell that is listed as the polar phase is strongly distorted, and lies 25% of the way to the tetragonal phase.", "r²SCAN": 83.3, "PBEsol": 80.7, "LDA": 79.8}, {"member": "n = 2 (Hf13Zr13Al4Si2O62)", "note": "No value, as the reversed state relaxed to a structure nearer to the tetragonal phase."}]}]}